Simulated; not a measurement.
{"formula": "Hf2CuBi", "space_group": "P2_1/m", "property": "Bader charges", "method": {"name": "r²SCAN, with Bader's analysis of the density", "program": "our DFT code", "known_error": "In our tests on over 100 crystals, our DFT code's and VASP's mean charges of an element differed by 0.01 e in the median, and by about 0.3 e at most, in perchlorates, where our DFT code's match a calculation with all the electrons."}, "notes": ["Sites are numbered by element in the order of the structure's list, and are given only where an element's atoms differ by 0.05 e or more.", "A Bader charge is not an oxidation state: in a salt it's usually smaller, and in an alloy it also counts how the atoms share the space.", "Our own script averages the atoms' charges, and gives any maximum of the density on a bond between two like atoms of a non-metal or metalloid to those atoms.", "Electrons between the atoms, as in an electride, count as an atom's unless the density has a maximum there.", "The values leave out spin–orbit coupling."], "values": {"mean_charges_e": {"Hf": 1.3, "Cu": -1.39, "Bi": -1.21}, "charges_of_unlike_sites_e": {"Hf1": 1.35, "Hf2": 1.26}, "mean_basin_volumes_Å3": {"Hf": 16.8, "Cu": 19.0, "Bi": 30.1}}, "structure": {"cell": {"a": 5.821, "b": 3.868, "c": 7.742, "beta": 108.39}, "sites": [["Hf", "2e", 0.166, 0.25, 0.4097], ["Hf", "2e", 0.777, 0.25, 0.9444], ["Cu", "2e", 0.1156, 0.25, 0.7808], ["Bi", "2e", 0.5972, 0.25, 0.282]], "relaxed_in": "r²SCAN", "starting_structure": "a calculated one from the Alexandria database"}, "ground_state": {"method": "r²SCAN", "program": "our DFT code", "energy_above_hull_meV_per_atom": 74, "magnetic_order": "none"}, "run_times": {"this_property": ["Our DFT code, r²SCAN single point with Bader charges (8 atoms, 540 k-points): 30 s on 16 vCPUs (Intel Xeon)."]}}